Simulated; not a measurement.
{"formula": "Na2Ga2GeS6", "space_group": "Fdd2", "property": "an insulator's quasiparticle gap, as photoemission measures it", "method": {"name": "a repeat of G₀W₀, starting from the crystal as relaxed in r²SCAN", "program": "VASP 6.6.1", "settings": {"start": "r²SCAN"}, "as_run": ["G₀W₀ was repeated only on a coarser k-mesh and with the smaller bases, with no estimate of the repeat's own error. The corrections for finer meshes and for the largest basis are our DFT code's in both results, and are unchecked."], "by_quantity": ["band gap, least direct gap: G₀W₀ from r²SCAN"], "the_first_calculation_in_general": "One step of many-body perturbation theory corrects a starting functional's band edges for screened exchange and correlation. Excitons, phonons and spin–orbit coupling, which usually lower absorption edges, are left out. Started from r²SCAN it averaged 0.1 eV above 24 simple solids' measured gaps, and started from HSE06 0.3, scattering by 0.2. From r²SCAN, shallow filled d levels left gaps too narrow, by 1.4 eV in CuCl and 0.5 in ZnO, probably partly because our basis is incomplete. Our DFT code calculates the quasiparticle levels. Our own scripts extrapolate them in plane waves and k-points, interpolate the corrections onto the crystal's denser bands, and for heavy atoms may estimate spin–orbit coupling from its effect in r²SCAN."}, "notes": ["VASP repeated G₀W₀ from r²SCAN on the ground state's structure, with its own PAW files, on 3 k-points. VASP also repeated the runs that extrapolate the basis, up to a cutoff of 165 eV in the screening, on a coarse mesh. The corrections for finer meshes and higher cutoffs are our DFT code's."], "caution": "Some of these results are doubtful; see the notes after them.", "structure": {"cell": {"a": 12.588, "b": 22.667, "c": 7.322}, "sites": [["Na", "16b", 0.0834, 0.2049, 0], ["Ga", "16b", 0.1092, 0.1171, 0.538], ["Ge", "8a", 0, 0, 0.2536], ["S", "16b", 0.0502, 0.4251, 0.5806], ["S", "16b", 0.0643, 0.3612, 0.0689], ["S", "16b", 0.1109, 0.2735, 0.6763]], "relaxed_in": "r²SCAN", "starting_structure": "a measured one from the Crystallography Open Database"}, "values": {"band_gap_by_G₀W₀_from_r²SCAN_in_eV": 4.56, "least_direct_gap_by_G₀W₀_from_r²SCAN_in_eV": 4.56, "excess_of_the_least_direct_gap_over_the_band_gap_by_G₀W₀_from_r²SCAN_in_eV": 0}, "notes_on_the_results": {"notes": ["Band gap by G₀W₀: 4.56 eV with VASP's runs in place of those of our DFT code, against 4.54 from our DFT code alone.", "G₀W₀ was repeated only on a coarser k-mesh and with the smaller bases, with no estimate of the repeat's own error. The corrections for finer meshes and for the largest basis are our DFT code's in both results, and are unchecked."]}, "run_times": {"this_calculation": ["VASP, G₀W₀@r²SCAN quasiparticle energies with their ground state, 2 runs (22 atoms, 3 k-points): 23 min (1,392 bands, 105 eV screening cutoff) and 34 min (1,312 bands, 100 eV screening cutoff) on 16 vCPUs.", "VASP, G₀W₀@r²SCAN quasiparticle energies with their ground state (22 atoms, 3 k-points, 2,640 bands, 165 eV screening cutoff): 39 min on 60 vCPUs (AMD EPYC).", "Together these used 54 vCPU-hours."]}}